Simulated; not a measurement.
{"property": "segregation of a dopant, solute or vacancy to a planar fault", "host": "Au", "host_structure": "fcc", "fault": "intrinsic stacking fault on (1 1 1)", "guest": "P on a site of Au", "series": ["Guests on sites of Au at the intrinsic stacking fault on (1 1 1) in fcc Au"], "definition": "A segregation energy is that of the cell with the guest at a site, less that with it at the reference, 13.1 Å from the fault's middle. A negative one means that the fault binds the guest.", "method": "r²SCAN in VASP 6.6.1, with plane waves and PAW, in a fixed periodic cell of 132 sites, in which the faults lie 26 Å apart and the guest 10.1 Å from its images. The learned potential PET-MAD, which knows no charge, relaxed 15 starts, with the guest or its neighbours pushed off each site. r²SCAN relaxed every atom, from each ideal site and from a form off it, with no shake to break a start's symmetry. It took the PAW files Au and P, and our own optimiser moved the atoms. Any Bader charges are critic2's, on VASP's grid, and any moments are within the PAW spheres. The plane waves had a cutoff of 350 eV, with Gaussian smearing of 0.2 eV, and energies are taken to zero width. It was relaxed on 4×4×1 k-points, and its energy is on 6×6×2. Each final structure was run with and without spin, on the coarser mesh, and the lower state kept. PBEsol and RPBE repeated the main sites as single points on r²SCAN's structures, at 350 and 350 eV. The structures were scaled by 0.989 for PBEsol and 1.017 for RPBE, which brings the pure host to that functional's own volume. There is no spin–orbit coupling, and no vibration or temperature. Neighbours are listed out to 3.56 Å, or to 1.22 times the nearest one's distance if that is more. The clean fault's and the perfect crystal's values are from smaller cells, with their own meshes and cutoffs.", "known_errors": "No segregation energy has been checked directly. The changes that they imply in an intrinsic fault's energy missed their check against four measured alloys of Cu and Ag, with 5 to 10% of solute: all fell, as measured, but the median error was 75% (8 mJ/m²), and the three of Cu fell too far. Wider or longer cells, or denser k-meshes, moved the energies of ten substitutional solutes in nonmagnetic elemental metals by 0.005 eV (5%) on average, and at most by 0.02. Larger cells weren't tried in compounds. A search with three times the starts and no symmetry changed one of 13 cases drawn at random, none of them an interstitial, by over 0.01 eV. That was Ni in TiN, by 0.06, which can leave its site in several directions. A metal's expansion is an estimate, corrected by the finer mesh's stress and a guessed stiffness, and can differ by 0.05 Å from its relaxed structure's. Any checks and tests that are quoted were made in another program, our DFT code, on like cells. On six nonmagnetic solutes in metals, the two programs' segregation energies differed on average by 0.005 eV (6%) in r²SCAN, and 0.006 (9%) in PBEsol and RPBE.", "doubts": ["Some of these results are doubtful; see the notes after them."], "segregation_energy_on_the_site_nearest_the_fault's_middle_eV": {"r2SCAN": -0.069, "PBEsol": -0.057, "RPBE": -0.055}, "agreement": "The methods agree on the sign. They span 0.014, or 23% of their mean size.", "sites": [{"height_ang": -1.2, "segregation_energy_eV": {"r2SCAN": -0.069, "PBEsol": -0.057, "RPBE": -0.055}, "r2SCAN": {"without_the_guest": {"stacking": "hexagonal", "neighbours_ang": "6 Au at 2.918, 3 Au at 2.926, 3 Au at 2.936"}, "neighbours_ang": "1 Au at 2.463, 1 Au at 2.542, 1 Au at 2.548, 1 Au at 2.634, 1 Au at 2.761, 1 Au at 3.076, 1 Au at 3.084, 2 Au at 3.208, 1 Au at 3.309, 1 Au at 3.426, 1 Au at 3.529", "move_off_the_site_ang": 0.69, "bader_charge_e": 0.1, "segregation_on_the_coarser_mesh_eV": -0.089}}, {"height_ang": -3.59, "segregation_energy_eV": {"r2SCAN": -0.043, "PBEsol": -0.047, "RPBE": -0.035}, "r2SCAN": {"without_the_guest": {"stacking": "cubic", "neighbours_ang": "9 Au at 2.918, 3 Au at 2.926"}, "neighbours_ang": "2 Au at 2.542, 2 Au at 2.549, 1 Au at 2.967, 2 Au at 2.976, 1 Au at 3.025, 2 Au at 3.364, 2 Au at 3.385", "move_off_the_site_ang": 0.63, "bader_charge_e": 0.1, "segregation_on_the_coarser_mesh_eV": -0.043}}, {"height_ang": -5.98, "segregation_energy_eV": {"r2SCAN": -0.017}, "r2SCAN": {"without_the_guest": {"stacking": "cubic", "neighbours_ang": "12 Au at 2.918"}, "neighbours_ang": "2 Au at 2.516, 1 Au at 2.607, 1 Au at 2.615, 1 Au at 2.805, 1 Au at 2.970, 1 Au at 2.983, 1 Au at 3.133, 1 Au at 3.286, 1 Au at 3.291, 2 Au at 3.418", "move_off_the_site_ang": 0.61, "bader_charge_e": 0.1, "segregation_on_the_coarser_mesh_eV": -0.023}}, {"height_ang": -10.74, "segregation_energy_eV": {"r2SCAN": -0.002}, "r2SCAN": {"without_the_guest": {"stacking": "cubic", "neighbours_ang": "12 Au at 2.918"}, "neighbours_ang": "2 Au at 2.519, 2 Au at 2.609, 1 Au at 2.794, 2 Au at 2.974, 1 Au at 3.127, 2 Au at 3.298, 2 Au at 3.428", "move_off_the_site_ang": 0.62, "bader_charge_e": 0.1, "segregation_on_the_coarser_mesh_eV": -0.005}}, {"height_ang": -13.13, "role": "the reference", "stands_at_eV": 0.0, "r2SCAN": {"without_the_guest": {"stacking": "cubic", "neighbours_ang": "12 Au at 2.918"}, "neighbours_ang": "1 Au at 2.519, 1 Au at 2.526, 2 Au at 2.594, 1 Au at 2.842, 1 Au at 2.970, 1 Au at 2.977, 1 Au at 3.108, 2 Au at 3.311, 1 Au at 3.409, 1 Au at 3.420", "move_off_the_site_ang": 0.61, "bader_charge_e": 0.1}}], "change_in_the_fault's_energy_for_each_percent_of_those_sites_mJ_per_m2": {"about": "It's an estimate for dilute guests spread at random, with no segregation. One part sums the energies on the 6 atomic planes of Au nearest the fault, and is uncertain by about 0.7, from the reference alone. The other is from the fault's own stress, as each per cent changes the lattice by +0.033%, taken as alike along all axes.", "r2SCAN": -5.1, "its_parts": {"from_the_sites": -5.6, "from_the_lattice": 0.5}}, "relaxation_volume_at_the_reference_from_the_cell's_pressure_r2SCAN_ang3": 1.7, "clean_fault_r2SCAN": {"energy_mJ_per_m2": 30.9, "expansion_along_the_normal_ang": 0.04, "volume_for_each_site_ang3": 17.6}, "perfect_crystal_r2SCAN": {"space_group": "Fm-3m (225)", "unstrained_cell_to_which_the_indices_refer": {"a_ang": 4.127, "b_ang": 4.127, "c_ang": 4.127, "alpha": 90.0, "beta": 90.0, "gamma": 90.0}, "bulk_modulus_at_fixed_shape_and_sites_GPa": 155}, "structures_r2SCAN": {"about": "The atoms are those nearest the guest, in Å from it, with z along the fault's normal.", "cell_ang": [[8.754, -5.054, 0.0], [0.0, 10.108, 0.0], [0.0, 0.0, 26.255]], "at_a_height_of_-1.2_ang": ["P 0.000 0.000 0.000", "Au 1.430 -2.004 -0.079", "Au -0.141 -0.980 2.341", "Au -1.668 -1.925 -0.081", "Au -0.133 -0.968 -2.446", "Au 2.682 0.650 -0.088", "Au -3.004 0.656 -0.085", "Au 1.320 1.533 2.327", "Au 1.316 1.537 -2.490", "Au -1.616 1.528 2.314", "Au -1.595 1.527 -2.465", "Au 1.293 3.171 -0.089", "Au -1.575 3.157 -0.085", "Au 2.798 -1.014 2.341", "Au 2.791 -1.014 -2.491", "Au -3.075 -1.005 2.327", "Au -3.060 -1.007 -2.479", "Au -0.157 -4.424 -0.084", "Au 1.311 -3.564 2.346", "Au -1.595 -3.550 2.332", "Au 1.318 -3.560 -2.498", "Au -1.594 -3.545 -2.486", "Au -0.148 4.022 2.317", "Au 4.297 -1.871 -0.088", "Au -0.144 4.029 -2.473", "Au -0.142 0.684 4.724", "Au 1.321 -0.161 -4.860", "Au 4.243 1.508 2.323", "Au -1.597 -0.157 -4.854", "Au 4.238 1.506 -2.485"], "at_the_reference": ["P 0.000 0.000 0.000", "Au 0.365 -1.499 -1.991", "Au -1.123 1.080 -1.987", "Au -1.087 -2.308 0.454", "Au -2.546 0.217 0.455", "Au 1.829 1.065 -1.897", "Au 1.842 -2.283 0.464", "Au -1.061 2.743 0.464", "Au -1.066 -0.623 2.853", "Au 1.822 2.725 0.469", "Au 3.271 0.218 0.469", "Au 0.381 1.876 2.820", "Au 1.825 -0.620 2.825", "Au -2.598 -1.489 -1.981", "Au 3.291 -1.457 -1.934", "Au 0.375 3.593 -1.934", "Au -2.531 1.896 2.835", "Au 0.383 -3.151 2.833", "Au -1.100 -0.619 -4.361", "Au -1.102 -4.006 -1.947", "Au -4.029 1.063 -1.946", "Au -4.018 -2.318 0.451", "Au 3.282 1.888 2.832", "Au 1.832 -0.604 -4.333", "Au 0.379 1.912 -4.332", "Au 1.829 -3.990 -1.935", "Au -2.550 3.594 -1.934", "Au 0.399 -4.834 0.448", "Au -3.990 2.765 0.449", "Au -4.002 -0.636 2.836"]}, "notes_on_the_results": {"doubts": ["The guest lies 0.61 Å off its site at the reference, and not every direction was tried at each site. "]}, "run_times": ["r²SCAN relaxation of the perfect crystal, in VASP (1 atoms): 424 s on 16 vCPUs (AMD EPYC).", "r²SCAN relaxation of a fault, with single points of it and of the perfect crystal, in VASP (11 atoms): 1,993 s on 32 vCPUs (AMD EPYC).", "a search of a guest's sites and forms on the learned potential PET-MAD (132 atoms): 58 s on 16 vCPUs (AMD EPYC).", "r²SCAN runs of the wide cell without a guest, in VASP, 2 runs (132 atoms): 3,740 to 7,513 s each on 32 vCPUs (AMD EPYC).", "r²SCAN relaxation and single point of a guest at one site, in VASP, 10 runs (132 atoms): 7,289 to 30,511 s each on 32 vCPUs (AMD EPYC).", "PBEsol search for the perfect crystal's volume, in VASP (1 atoms): 59 s on 16 vCPUs (Intel Xeon).", "PBEsol single points on r²SCAN's structures, in VASP, 3 runs (132 atoms): 8,088 to 13,311 s each on 32 vCPUs (AMD EPYC, Intel Xeon).", "RPBE search for the perfect crystal's volume, in VASP (1 atoms): 77 s on 16 vCPUs (Intel Xeon).", "RPBE single points on r²SCAN's structures, in VASP, 3 runs (132 atoms): 8,510 to 13,625 s each on 32 vCPUs (AMD EPYC, Intel Xeon)."]}